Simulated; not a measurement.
{"formula": "AgNbO3", "space_group": "R3c", "property": "relaxed structure and formation energy", "method": {"name": "r²SCAN", "program": "dft", "known_error": "On oxides and halides in our tests, it missed measured formation enthalpies by 0.07 eV per atom and volumes by 1% on average. Its competing phases and elements may have used any of our builds. Put on one zero, their energies agreed within 0.13 meV per atom in nine of ten, but about one magnetic run in fifty ended in another state."}, "notes": ["A learned potential took the relaxation's first steps, and DFT finished it. No distortion of lower symmetry was looked for, except any that an order of spins or orbitals brings, so the crystal may be unstable against one.", "The hull is built from a list of measured and predicted phases of these elements, in the same method. Most of those were relaxed by a learned potential and then loosely by DFT, which in a few left the potential's cell as it was.", "In our tests the cohesive energies of 22 transition metals missed by 0.4 eV per atom on average, and a compound carries its elements' errors in proportion.", "The formation energy is relative to fcc Ag, bcc Nb and O₂ molecules.", "r²SCAN puts Cu's and Ag's filled d levels too high, so such a compound's gap is typically 0.8 to 1.5 eV too narrow, and can close."], "values": {"formation_energy_eV_per_atom": -2.079, "energy_above_hull_meV_per_atom": 15, "cohesive_energy_eV_per_atom": 5.64, "band_gap_eV": 2.41, "gap_is_direct": false, "least_direct_gap_eV": 2.51, "density_g_per_cm3": 6.73, "volume_Å3_per_atom": 12.27, "magnetic_order": "none", "dimensions_of_bonding": 3, "is_polar": true, "nearest_neighbours_Å": {"Nb–O": 1.89, "Ag–O": 2.42}, "neighbours": {"Ag": "9 O (3 at 2.42, 3 at 2.72 and 3 at 2.95 Å) [3 more O at 3.12 Å]", "Nb": "6 O (3 at 1.89 and 3 at 2.13 Å) [NbO₆ octahedron, uneven bonds, angles 83 to 97°]", "O": "2 Nb at 1.89 and 2.13 Å (157° apart) and 3 Ag (1 at 2.42, 1 at 2.72 and 1 at 2.95 Å)"}, "shortest_distances_of_other_pairs_Å": {"Ag–Nb": 3.37, "Ag–Ag": 3.94, "Nb–Nb": 3.94}, "lowest_mixture_of_other_formulas": [{"formula": "Ag2Nb4O11", "space_group": "R3c", "share_of_atoms": 0.85, "formation_energy_eV_per_atom": -2.416, "structure_is_from": "the Materials Project"}, {"formula": "Ag2O", "space_group": "Pn-3m", "share_of_atoms": 0.15, "formation_energy_eV_per_atom": -0.148, "structure_is_from": "the Materials Project"}], "energy_above_that_mixture_meV_per_atom": -3}, "measured": ["Measured on AgNbO3 (phase not stated): band gap 2.9 eV.", "Measured on AgNbO3 (Pbcm): band gap 2.8 eV (polycrystal, UV-vis absorption).", "Measured on AgNbO3 (perovskite type): density 6.782 g/cm³ (X-ray cell volume).", "Measured on AgNbO3 (phase not stated): density 6.8 g/cm³ (theoretical (X-ray) density).", "Measured on AgNbO3 (Pbcm): optical gap 2.8 eV (roughly, at an unstated temperature, by optical absorption, on a polycrystal).", "Measured on NbAgO3 (Pbcm): volume 12.15 Å³/atom (292 K, diffraction)."], "structure": {"cell": {"a": 5.537, "c": 13.865}, "sites": [["Ag", "6a", 0, 0, 0], ["Nb", "6a", 0, 0, 0.2445], ["O", "18b", 0.001, 0.437, 0.0098]], "relaxed_in": "r²SCAN", "before_relaxation": {"source": "a calculated one from the Alexandria database", "space_group": "R3c", "cell": {"a": 5.61, "c": 14.156}, "sites": [["Ag", "6a", 0, 0, 0], ["Nb", "6a", 0, 0, 0.2444], ["O", "18b", 0.0006, 0.4329, 0.0108]]}}, "notes_on_the_results": {"notes": ["Through its 9 O, Ag shares faces with 2 Nb, edges with 6 Ag and 6 Nb, and corners with 6 Ag. Through its 6 O, Nb shares faces with 2 Ag, edges with 6 Ag, and corners with 6 Nb (Nb–O–Nb 157°).", "The crystal lies 15 meV per atom above another structure of this formula, one built by analogy in space group C2/m. That structure has a formation energy of −2.095 eV per atom and 14.3 Å³ per atom, and is listed with 20 atoms in its primitive cell. On its own mesh of k-points, that structure's gap is 2.1 eV in r²SCAN.", "Another structure of this formula, a measured one (COD 1100916) in space group Pbcm, is level with the crystal, and has nearly the same volume.", "No moments survive from a start with parallel spins.", "The band gap is indirect, from a point near k = (0.53, 0, 0.11) to Γ. The least direct gap lies at the zone-boundary point k = (0, 0.5, 1). Here k is in the reciprocal axes of the conventional cell."]}, "run_times": {"relaxation_and_ground_state": ["The learned potential PET-MAD, first guess at the structure, which DFT may not use (10 atoms): 13 s on 4 vCPUs (Intel Xeon).", "r²SCAN single point (10 atoms, 4×4×4 k-mesh, spin-polarised): 15 s on 4 vCPUs (Intel Xeon).", "r²SCAN relaxation (10 atoms, 4×4×4 k-mesh, 8 steps): 19 s on 4 vCPUs (Intel Xeon).", "r²SCAN relaxation (10 atoms, 7×7×7 k-mesh, 2 steps): 10 s on 16 vCPUs (Intel Xeon).", "r²SCAN single point with band energies, 2 runs (10 atoms, 4×4×4 k-mesh): 10 s (bands at 21 k-points) and 17 s (bands at 61 k-points) on 4 vCPUs (Intel Xeon).", "Together these used 7.6 vCPU-minutes."]}}